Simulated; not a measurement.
{"formula": "Y3C", "space_group": "Immm", "property": "magnetic ground state among collinear orders", "method": {"name": "r²SCAN+rVV10", "program": "dft", "known_error": "On metals with no moment on V to Ni or in an f shell in our tests, it told rightly whether a magnet has a net moment or is an antiferromagnet in 4 of 7, gave moments to 7 of 18 that have no magnetic order, and made weak magnets' moments several times too large. Its competing phases and elements may have used one too. Put on one zero, their energies agreed within 0.13 meV per atom in nine of ten, but about one magnetic run in fifty ended in another state."}, "notes": ["The moments are spins alone, and a site's is that within a sphere whose radius is about 0.4 of its atom's shortest bond.", "A label such as Y1 counts that element's sites, in the structure's order.", "r²SCAN+rVV10 can give a metal moments that are too large, or that the real one lacks, and can choose the wrong order."], "caution": "Some of these results are doubtful; see the notes after them.", "structure": {"cell": {"a": 3.63, "b": 5.02, "c": 11.316}, "sites": [["Y", "2a", 0, 0, 0], ["Y", "4i", 0, 0, 0.3515], ["C", "2d", 0.5, 0, 0.5]], "relaxed_in": "r²SCAN+rVV10", "starting_structure": "a calculated one from the Alexandria database"}, "values": {"magnetic_order": "antiferromagnetic", "kind_of_order_is_decided_in_this_method": true, "net_moment_μB_per_formula_unit": 0.0, "site_moments_μB": {"Y1": [0.21, -0.21], "Y2": [0.08, -0.08], "C": [0.07, -0.07]}, "list_of_orders": [{"order": "the ground state's order (spins opposed in all of the Y1–Y1 pairs at 6.45 Å)", "energy_meV_per_magnetic_atom": -38}, {"order": "parallel spins", "energy_meV_per_magnetic_atom": 0}, {"order": "no moments", "energy_meV_per_magnetic_atom": 73}]}, "ground_state": {"method": "r²SCAN+rVV10", "program": "dft", "energy_above_hull_meV_per_atom": 51}, "notes_on_the_results": {"notes": ["By their coarse meshes of k-points, the list's energies can be several meV off.", "Spins are parallel out to 6.19 Å, and opposed in all of the Y1–Y1 pairs at 6.45 Å and in none at 7.26 Å. The spins form alternating (001) layers, 5.7 Å apart.", "This is the lowest state found from six collinear starts. The list's distances and energies, per magnetic atom, are from rougher runs with fewer k-points, on the structure relaxed from parallel spins. With the two compared states relaxed and with the full k-points, this state lies 37 meV per magnetic atom below parallel spins. The atoms that count as magnetic here are 1/3 of the Y."]}}